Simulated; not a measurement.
{"formula": "Ni0.233Co0.767Al", "space_group": "Pm-3m", "property": "random alloy", "of": {"alloy": "Ni1-xCoxAl", "x": 0.767}, "method": {"name": "r²SCAN on a special quasirandom cell of 60 atoms, at 0 K and without the entropy of mixing", "program": "The DFT code, and icet 4.0 for the arrangement", "known_error": "We have no test on such alloys, and in our tests on eight alloys of two metals, the mixing energy missed the measured or fitted one by 17 meV per atom on average, and by 48 in Cu–Au."}, "notes": ["The cell's spins were started in the antiferromagnetic order that was found for CoAl. No other start was tried, so a lower state may exist, and a real alloy's spins may be disordered. The mixing energy is taken from each end member's own lowest state, which for NiAl has no moments.", "In our tests on metals, r²SCAN made strong magnets' moments 14% too large on average, and gave moments to many that have no magnetic order, which can also shift a mixing energy.", "The distances are means over each shared site's 8 nearest atoms.", "The formation energy is relative to ferromagnetic fcc Co (lower in r²SCAN than its usual form), ferromagnetic fcc Ni and fcc Al.", "r²SCAN puts the magnetic metals Cr, Fe and Co too low in energy beside many of their compounds, so one that has been made can seem unstable, most of all where that element is among its competing phases. In our tests, the formation energies of CoSb, Co₂P, Zr₂Co, HfCo₂, FeGe, FeSi and Cr₃Si lay about 0.1 to 0.2 eV per atom above measured ones, but those of Pt's alloys with Cr or Fe (CrPt₃, FePt, FePt₃ and Fe₃Pt) lay about as far below."], "values": {"mixing_energy_meV_per_atom": 9.2, "interaction_parameter_eV_per_shared_site": 0.103, "formation_energy_eV_per_atom": -0.56, "net_spin_moment_μB_per_atom": null, "mean_sizes_of_spin_moments_in_atomic_spheres_μB": {"Co": 0.68, "Ni": 0.22}, "density_g_per_cm3": 6.19, "volume_Å3_per_atom": 11.51, "volume_above_vegards_law_percent": 0.4, "mean_nearest_neighbour_distances_Å": {"Ni–Al": 2.48, "Co–Al": 2.46}}, "structure": {"cell": {"a": 2.845}, "sites": [[{"Ni": 0.233, "Co": 0.767}, "1a", 0, 0, 0], ["Al", "1b", 0.5, 0.5, 0.5]], "relaxed_in": "r²SCAN", "starting_structure": "one between the relaxed NiAl and CoAl, both begun in the structure of NiAl, which is a measured one from the Crystallography Open Database"}, "ground_state": {"method": "r²SCAN", "program": "dft", "energy_above_hull_meV_per_atom": 12}, "notes_on_the_results": {"notes": ["The mixing energy takes the end members on the cell's own k-points, and would be 8.9 meV per atom with them on their usual meshes. In our tests on small cells of metals, the k-points left errors of up to 4 meV per atom in the mixing energy.", "Of its spins, 11 of the 23 on Co ended reversed.", "The cell's net moment of 0.07 μB per atom doesn't count as a value, since it depends on how this one arrangement shares the atoms between the two directions of spin.", "The structure is the supercell's average, in NiAl's symmetry, and the atoms lie up to 0.04 Å from its sites. A learned potential took the relaxation's first steps, and DFT finished it."]}, "run_times": {"this_property": ["r²SCAN single point, 4 runs (2 atoms): from 3 s (500 k-points, spin-polarised) to 3 s (2,916 k-points, spin-polarised, light settings) on 4 vCPUs (Intel Xeon), summing to 12 s.", "r²SCAN relaxation, 2 runs (2 atoms, 5 steps): 4 s (3,456 k-points) and 5 s (9,826 k-points) on 4 vCPUs (Intel Xeon).", "r²SCAN single point with band energies (2 atoms, 2,048 k-points, bands at 288 k-points): 3 s on 4 vCPUs (Intel Xeon).", "The learned potential PET-OMat, first guess at the structure, which DFT may not use (2 atoms): 10 s on 4 vCPUs (AMD EPYC).", "r²SCAN single point, 10 runs: from 4 s (2 atoms, 500 k-points, spin-polarised) to 25 s (2 atoms, 4,500 k-points) on 4 vCPUs (AMD EPYC), summing to 80 s.", "r²SCAN single point, 3 runs (spin-polarised): from 7 s (8 atoms, 864 k-points, light settings) to 9.1 min (60 atoms, 150 k-points) on 16 vCPUs (AMD EPYC), summing to 9.6 min.", "r²SCAN relaxation, 4 runs (spin-polarised): from 9 s (2 atoms, 4,000 k-points, 5 steps) to 16 s (2 atoms, 10,976 k-points, 4 steps) on 4 vCPUs (AMD EPYC), summing to 46 s.", "r²SCAN relaxation, 2 runs (spin-polarised): 13 s (4 atoms, 5,488 k-points, 5 steps) and 14 min (60 atoms, 72 k-points, 7 steps) on 16 vCPUs (AMD EPYC).", "r²SCAN single point with band energies (4 atoms, 5,488 k-points, bands at 405 k-points, spin-polarised): 10 s on 16 vCPUs (AMD EPYC).", "The learned potential PET-OMat, relaxations of the shaken end members, with the choice of their supercell (60 atoms): 23 s on 4 vCPUs (AMD EPYC).", "icet and the learned potential PET-OMat, search for a special quasirandom structure, and its relaxation to start DFT from (60 atoms): 21 s on 4 vCPUs (AMD EPYC).", "Together these used 6.5 vCPU-hours.", "Its runs, timed or not, include those on its pure end members."]}}